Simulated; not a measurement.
{"formula": "YSc2MgO", "space_group": "P4/mmm", "property": "optical response and colour of a metal", "method": {"name": "r²SCAN", "program": "dft", "known_error": "In our tests on 21 metals, its reflectance near 633 nm missed the measured one by 4 percentage points in the median, but by 19 to 28 in copper, TiN and AuAl₂, and in an earlier test by 38 in VN."}, "notes": ["The spectrum is that of independent particles, without local fields or spin–orbit coupling. The free electrons' damping isn't calculated, but taken as 0.1 eV. The transitions between bands are smeared by 0.1 eV, and their lifetimes, which would smooth peaks and dips, are left out.", "A reflectance is a flat surface's at normal incidence, and the colour is that of its mirror reflection in daylight. They and ε are means over polarisations. The film is free-standing and has that mean ε, and the sunlight is AM1.5G. The sphere is far smaller than the wavelength, and a value for a range is a mean over photon energy.", "The lowest plasmon is taken as the first energy at which ε₁ rises through zero with an ε₂ under 2, or under 5 if that zero is sharp. The strongest peak of energy loss can lie far higher."], "values": {"unscreened_plasma_energy_of_free_electrons_eV": 2.93, "least_unscreened_plasma_energy_over_polarisations_eV": 2.87, "polarisation_of_plasmon_and_onset": "none, as they are those of the mean ε", "lowest_plasmon_eV": 6.94, "interband_onset_eV": null, "reflectance_percent": {"450 nm": 48, "550 nm": 54, "633 nm": 50, "650 nm": 50}, "permittivity_at_633_nm": {"ε1": 0.97, "ε2": 17}, "interband_ε2": {"0.5 eV": 18, "0.75 eV": 21, "1 eV": 24, "1.25 eV": 20, "1.5 eV": 22, "2 eV": 17, "3 eV": 9.9, "5 eV": 5.9}, "colour_CIELAB": {"L*": 77, "a*": -3, "b*": 3, "C*": 4}, "sunlight_absorbed_by_an_opaque_piece_percent": 49, "daylight_through_a_10_nm_film_percent": 28, "width_of_hyperbolic_range_eV": 0.0, "absorption_of_a_small_sphere_in_water_um2_per_um3": {"400 to 700 nm": 20, "700 to 1350 nm": 5.9}, "mean_interband_ε2_from_800_to_2500_nm": 22}, "structure": {"cell": {"a": 4.52, "c": 4.777}, "sites": [["Y", "1a", 0, 0, 0], ["Sc", "2e", 0, 0.5, 0.5], ["Mg", "1c", 0.5, 0.5, 0], ["O", "1b", 0, 0, 0.5]], "relaxed_in": "r²SCAN", "starting_structure": "a calculated one from the Alexandria database"}, "ground_state": {"method": "r²SCAN", "program": "dft", "energy_above_hull_meV_per_atom": 35, "magnetic_order": "none"}, "notes_on_the_results": {"notes": ["The free electrons' plasma energy is 2.93 eV (2.9 across c and 3.1 along c). The mean ε₁ first rises through zero at 0.54 eV, but with an ε₂ of 24 that is too damped to count as a plasmon. The lowest zero that is sharp, or has little loss, is the plasmon at 6.94 eV. By axis, the lowest plasmons are: 6.94 eV (a zero at 0.54 eV is too damped) across c and 6.96 eV (a zero at 0.55 eV is too damped) along c.", "Up to 8 eV, the mean ε₂ of the transitions between bands has local peaks of 26 at 0.9 eV and 6.5 at 4.7 eV. It is already over 1 at 0.3 eV, the lowest energy that is looked at, so no onset is given. A clear window, in which it stays under 1 just above the plasmon, is looked for only where the plasmon lies under 5 eV.", "At 633 nm, depending on the polarisation, it reflects 52% across c and 46% along c, a contrast of 6 points.", "Between 0.5 and 5 eV, a small sphere of it in water absorbs with its most prominent peak at 3.84 eV, where its cross-section for each volume is 76 μm² per μm³ and ε is −3.2 + 4.3i for the polarisation that absorbs most. The sphere's plasmon needs ε₁ near −3.5 and a small ε₂.", "From 7.19 eV to 7.97 eV, ε₁ is negative for one polarisation and positive for another, and that is the widest of several such stretches. But to count as hyperbolic it has to be larger in size than ε₂ in both, and no such range is 0.05 eV wide. Within that stretch it comes nearest at 7.44 eV, where ε is −0.44 + 2.6i across c and 0.83 + 2.1i along c."]}, "run_times": {"this_property": ["r²SCAN single point with independent-particle optics (5 atoms, 588 k-points, 294-point k-mesh for the optics, 70 bands, k·p interpolation between the k-points): 28 s on 4 vCPUs (AMD EPYC)."]}}